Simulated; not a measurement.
{"formula": "PbInPuBr6", "space_group": "P-31c", "property": "relaxed structure and formation energy", "method": {"name": "r²SCAN+rVV10", "program": "dft", "known_error": "On compounds of Pa to Cm in our tests, with or without rVV10, it missed over 50 measured formation enthalpies by 0.07 to 0.08 eV per atom and 147 volumes by 2.2% on average."}, "notes": ["A learned potential took the relaxation's first steps, and DFT finished it. No distortion of lower symmetry was looked for, except any that an order of spins or orbitals brings, so the crystal may be unstable against one.", "The values with spin–orbit coupling rest on a further run, with no atom moved and the spins started along c. All the others leave it out. With Pa to Cm we haven't tested the coupling's effect on the formation energy against measurement, and it can differ much between functionals and between programs.", "The hull is built from a list of measured and predicted phases of these elements, in the same method. Most of those were relaxed by a learned potential and then loosely by DFT, which in a few left the potential's cell as it was.", "In our tests the cohesive energies of Th to Cm missed by up to 1 eV per atom.", "Without spin–orbit coupling, which lowers free atoms of Tl, Pb, Bi and Po, the cohesive energy is too high.", "The density takes Pu's mass number as 244.", "Our list of phases has no other structure of this formula, so none was compared.", "A partly filled 5f shell has several states in r²SCAN, and a calculation can end in one that is up to 0.1 eV per atom above the lowest, with another gap and another ranking of the magnetic orders.", "The moments on plutonium are the spins alone, without the orbital moment, which opposes the spin and is usually as large or larger. The real moments on plutonium, and their order, may be quite different, or they may vanish. With five 5f electrons plutonium's real moment is about 1 μB at most, and with six it is zero, so a larger spin here doesn't mean a larger real moment.", "Plutonium has no stable isotope, so this crystal is radioactive.", "With spin–orbit coupling a gap in r²SCAN+rVV10 is usually too narrow, so it needn't be nearer the real one than the gap without.", "r²SCAN+rVV10 can choose the wrong magnetic order, or give one to a crystal that really has none."], "caution": "Some of these results are doubtful; see the notes after them.", "values": {"formation_energy_eV_per_atom": -1.33, "energy_above_hull_meV_per_atom": 50, "cohesive_energy_eV_per_atom": 3.37, "band_gap_eV": 1.09, "gap_is_direct": true, "least_direct_gap_eV": 1.09, "density_g_per_cm3": 5.16, "volume_Å3_per_atom": 37.41, "magnetic_order": "ferromagnetic", "kind_of_order_is_decided_in_this_method": false, "net_moment_μB_per_formula_unit": 5.0, "formation_energy_with_spin_orbit_eV_per_atom": -1.284, "band_gap_with_spin_orbit_eV": 0.9, "dimensions_of_bonding": 3, "is_polar": false, "nearest_neighbours_Å": {"Pu–Br": 2.88, "Pb–Br": 3.02, "In–Br": 3.24}, "neighbours": {"Pb": "6 Br at 3.02 Å [PbBr₆ octahedron, angles 81 to 94°]", "In": "6 Br at 3.24 Å [InBr₆ octahedron, angles 85 to 95°]", "Pu": "6 Br at 2.88 Å [PuBr₆ octahedron, angles 86 to 94°]", "Br": "1 Pu at 2.88 Å, 1 Pb at 3.02 Å and 1 In at 3.24 Å"}, "lowest_mixture_of_other_formulas": [{"formula": "PuBr3", "space_group": "C2/m", "share_of_atoms": 0.444, "formation_energy_eV_per_atom": -1.936, "structure_is_from": "the Materials Project"}, {"formula": "Pb2InBr5", "space_group": "P2_1/c", "share_of_atoms": 0.444, "formation_energy_eV_per_atom": -0.985, "structure_is_by_analogy": true}, {"formula": "InBr", "space_group": "Cmcm", "share_of_atoms": 0.111, "formation_energy_eV_per_atom": -0.741, "structure_is_from": "the Materials Project"}], "energy_above_that_mixture_meV_per_atom": 50}, "structure": {"cell": {"a": 7.632, "c": 13.347}, "sites": [["Pb", "2c", "1/3", "2/3", 0.25], ["In", "2b", 0, 0, 0], ["Pu", "2d", "2/3", "1/3", 0.25], ["Br", "12i", 0.0141, 0.3686, 0.6264]], "relaxed_in": "r²SCAN+rVV10", "before_relaxation": {"source": "a calculated one from the Alexandria database", "space_group": "P-31c", "cell": {"a": 7.721, "c": 13.953}, "sites": [["Pb", "2c", "1/3", "2/3", 0.25], ["In", "2b", 0, 0, 0], ["Pu", "2d", "2/3", "1/3", 0.25], ["Br", "12i", 0.0163, 0.3675, 0.6326]]}}, "notes_on_the_results": {"notes": ["Through its 6 Br, Pb shares edges with 3 Pu, and corners with 6 In. Through its 6 Br, In shares corners with 6 Pb and 6 Pu. Through its 6 Br, Pu shares edges with 3 Pb, and corners with 6 In.", "The formation energy is relative to fcc Pb, fcc In, distorted δ-Pu (not its usual form, antiferromagnetic in r²SCAN+rVV10, unlike the real metal) and solid Br₂.", "The magnetic order is undecided, since the lowest states are too close to rank with confidence. The spins lie 7.6 Å or more apart and hardly couple, so they would be paramagnetic at all but the lowest temperatures.", "A distortion to a lower symmetry strains the crystal by up to 0.3% and shifts atoms by up to 0.03 Å, which is averaged out in the structure that is given. Before that averaging, Pu has 6 Br (4 at 2.87 and 2 at 2.89 Å).", "The band gap is direct, at M. Both edges of the gap belong to the majority spin. The valence bands are as high at Γ, to within 0.01 eV. r²SCAN puts the filled 5f levels of plutonium too high and the empty ones too low, so the real gap may be much wider than r²SCAN's, as it was by 1.5 to 2 eV in our tests of three dioxides.", "Spin–orbit coupling changes the gap by at most a third, and on average narrows the direct gaps by under a third of the least one, so the bands are taken not to be inverted by it."]}, "run_times": {"relaxation_and_ground_state": ["The learned potential PET-OMat, first guess at the structure, which DFT may not use (18 atoms): 13 s on 4 vCPUs (AMD EPYC).", "r²SCAN+rVV10 single point (18 atoms, 18 k-points, spin-polarised): 3.2 min on 4 vCPUs (Intel Xeon).", "r²SCAN+rVV10 single point, 18 runs (spin-polarised): from 37 s (18 atoms, 48 k-points, light settings) to 5.5 min (36 atoms, 48 k-points, light settings) on 16 vCPUs (Intel Xeon), summing to 42 min.", "r²SCAN+rVV10 single point (36 atoms, 45 k-points, spin-polarised): 12 min on 32 vCPUs (Intel Xeon).", "r²SCAN+rVV10 relaxation, 6 runs (spin-polarised): from 2.2 min (18 atoms, 75 k-points, 2 steps) to 10 min (36 atoms, 12 k-points, 10 steps) on 16 vCPUs (Intel Xeon), summing to 36 min.", "r²SCAN+rVV10 single point with band energies, 3 runs (18 atoms, spin-polarised): from 1.7 min (12 k-points, bands at 11 k-points) to 3.3 min (60 k-points, bands at 61 k-points) on 16 vCPUs (Intel Xeon), summing to 7.5 min.", "r²SCAN+rVV10+SOC single point with band energies, 2 runs (18 atoms, 12 k-points): 9.9 min (bands at 11 k-points) and 56 min (with a search for the band edges over many further k-points) on 16 vCPUs (Intel Xeon).", "Together these used 47 vCPU-hours."]}}